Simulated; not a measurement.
{"formula": "Zr2MnPd", "space_group": "P4/mmm", "property": "vacancy", "of": {"defect": "Mn vacancy", "charge": 0}, "method": {"name": "r²SCAN supercell, relaxed in a fixed cell", "program": "dft", "known_error": "In 25 pure metals the vacancy's energy was 0.3 eV from the measured one on average and up to 1.1 eV off; no alloy or metallic compound was checked, and of magnetic compounds only two oxides, whose O vacancies were 0.3 and 0.9 eV too high."}, "notes": ["It is in a ferrimagnetic supercell of 48 atoms that repeats every 10.0 Å.", "In the compound the chemical potential of Mn is at most its element's, and wherever it is lower, the vacancy costs less by as much.", "The remaining notes are on the crystal's structure and ground state.", "r²SCAN can give a metal moments that are too large, or that the real one lacks, and can choose the wrong order."], "values": {"formation_energy_with_its_atom_put_in_its_element_eV": 1.65, "the_same_with_no_atom_moved_eV": 2.22, "element_as": "antiferromagnetic δ-Mn (space group Im-3m, lower in r²SCAN than its usual form)", "change_of_net_moment_muB": -0.9}, "structure": {"cell": {"a": 3.159, "c": 7.464}, "sites": [["Zr", "2g", 0, 0, 0.2512], ["Mn", "1c", 0.5, 0.5, 0], ["Pd", "1d", 0.5, 0.5, 0.5]], "relaxed_in": "r²SCAN", "starting_structure": "a calculated one from the Alexandria database"}, "ground_state": {"method": "r²SCAN", "program": "dft", "energy_above_hull_meV_per_atom": 64, "magnetic_order": "ferrimagnetic"}, "notes_on_the_results": {"notes": ["Relaxing moves the nearest atoms: 8 Zr by 0.05 to 0.22 Å inwards; 4 Mn by 0.26 Å outwards. The distances that shorten by 0.4 Å or more, to under 3.6 Å, are 2 Zr–Zr from 3.75 to 3.25 Å.", "One Mn lies 7.1 Å away, about as far as the supercell reaches, yet its bond to one Mn, which is 4.5 Å from the defect, goes from 3.16 to 3.01 Å. So the distortion may be that of the defect and its copies together, and a lone one's may differ. A learned potential (PET-OMat) gave DFT its first guess, and found no other low minimum by pushing the atoms around this vacancy. From the undistorted crystal, DFT reached the same energy. The potential also relaxed nearby atoms of other elements into the empty site. Only its lowest result was a further starting structure for DFT, with one Pd moved in from 3.7 Å away. That gave no clearly lower form. Also relaxed: the same site from a starting structure with another element's atom in the empty site, 0.05 eV higher (its largest move is Pd's 3.54 Å and its shortest new contact is Pd–Zr at 2.92 Å)."]}, "run_times": {"this_property": ["The learned potential PET-OMat, relaxations of a supercell with a vacancy (47 atoms, 1 defect position): 48 s on 16 vCPUs (AMD EPYC).", "r²SCAN relaxation in a fixed cell, 3 runs (3×3×3 k-mesh, spin-polarised): from 3.1 min (48 atoms, 5 steps) to 6.2 min (47 atoms, 7 steps) on 16 vCPUs (Intel Xeon), summing to 14 min.", "r²SCAN single point, 3 runs (spin-polarised): from 39 s (4 atoms, 2,160 k-points) to 4.2 min (47 atoms, 180 k-points) on 16 vCPUs, summing to 6.2 min.", "r²SCAN single point (4 atoms, 324 k-points, spin-polarised): 23 s on 4 vCPUs (Intel Xeon).", "r²SCAN relaxation in a fixed cell (47 atoms, 3×3×3 k-mesh, spin-polarised, 12 steps): 25 min on 16 vCPUs (Intel Xeon).", "r²SCAN single point (47 atoms, 180 k-points, spin-polarised): 8.2 min on 32 vCPUs (Intel Xeon).", "Together these used 17 vCPU-hours.", "Its runs, timed or not, include those on the perfect crystal, but not any shared ones behind its element's energy.", "Besides those, the learned potential PET-OMat, relaxations with an atom of another element moved into the empty site: 6 min on 16 vCPUs (AMD EPYC), for 64 vacancies at once."]}}